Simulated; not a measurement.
{"material": "Fm-3m Au(111) on P-31m Ta₂N(0001)", "family": "joints between two conductors", "design": {"substrate": "Ta2N", "film": "Au", "fit": 1}, "method": "One abrupt interface between two stoichiometric slabs in vacuum, at 0 K, with the film strained to the substrate. Indices are on the axes of each space group's standard setting. Each crystal was relaxed beforehand in r²SCAN+rVV10 in VASP. The learned potential PET-MAD ranked its faces and endings, and with D3 chose the arrangement, and but for magnetic metals and some other magnets set the film's thinning and inner displacements and each slab's far face, which DFT holds as they are. r²SCAN+rVV10 in our DFT code (PAW, 480 eV, dipole correction) relaxed up to 6 Å on each side of the interface, and the same atoms of each slab alone, for up to three pairs of endings. The values are those of the pair with the highest work of separation less the cost of its two cuts, which is the potential's less what the bare slabs gain in DFT.", "check_against_measurements": {"summary": "The works were compared with published values for 30 pairs. The 6 pairs of solid elements, whose values rest on estimated surface energies, were 0.27 J/m² off (root mean square), but the 24 of a metal on a carbide, nitride or boride, mostly measured as liquid drops and then raised by 28% (the median by which the solid metals' calculated surface energies exceed their liquids' measured surface tensions), were 1.3 J/m² too high on average, and their differences hardly beat predicting none (1.15 against 1.26 J/m²). The work functions of 41 faces, nearly all of elements, were 0.31 eV off, and 0.11 eV too low on average. Works between other compounds, and the distance, are unchecked. About a fifth of the library was added after this comparison: most of its magnets, ordered alloys and semimetals, every crystal of over 24 atoms, and those with Pr, Nd or a noble gas.", "properties": {"work of separation": {"bar": "missed, with an error in a change of 1.18 J/m², against a bar of 0.45 and 1.44 for predicting no change", "least_change_taken_as_resolved": "1.45 J/m²"}, "contact potential": {"bar": "missed, with an error in a change of 0.41 eV, against a bar of 0.30 and 0.82 for predicting no change", "least_change_taken_as_resolved": "0.45 eV"}}}, "warnings": ["Nothing tests how far the two crystals would react in time, or whether this interface could be grown. Other faces, endings or oxygen contents can give very different values."], "substrate": {"formula": "Ta2N", "space_group": "P-31m", "lattice_lengths_A": [5.279, 5.279, 4.923], "face": "(0001)", "cells_in_the_ending": 1, "outer_planes_before_relaxing": "Ta₃, N at 1.2 Å, Ta₃ at 2.4 Å", "on_the_relaxed_bare_face": "each element's outermost atom lies at a depth of 0.0 Å for Ta and 1.1 Å for N", "bare_work_function_eV": 4.92}, "film": {"formula": "Au", "space_group": "Fm-3m", "lattice_lengths_A": [4.112, 4.112, 4.112], "face": "(111)", "cells_in_the_ending": 1, "outer_planes_before_relaxing": "Au, Au at 2.4 Å", "note": "The lattice lengths are the unstrained crystal's, and the bare levels the strained film's.", "bare_work_function_eV": 5.1}, "fit": "3 cells of Au(111) on 1 of Ta₂N(0001), with [11-2] along [11-20], in 24.1 Å² and 42 atoms; the film is strained by +4.8% and +4.8% in the plane and −6.2% along its normal", "values": {"work_of_separation_J_per_m2": 4.72, "shortest_distance_across_A": 2.79, "contact_potential_eV": 0.18}, "standard_errors": {}, "definitions": {"work_of_separation_J_per_m2": "The energy to part the interface into two relaxed slabs, with the film still strained.", "shortest_distance_across_A": "The shortest distance between an atom of the substrate and one of the film.", "contact_potential_eV": "The film's work function less the substrate's, on the bare faces that join."}, "search": ["the learned potential PET-MAD, with D3's dispersion, relaxed 48 placings of 3 pairs of endings, and has a work of separation of 5.06 J/m² for this one", "Ta₂N ends, before relaxing and in one cell of its face, in Ta₃, N at 1.2 Å, Ta₃ at 2.4 Å"], "other_endings": [], "bonding": "shortest distance across 2.79 Å (Au–Ta, the film's atom first); contacts within 1.17 times their covalent radii and 0.7 Å of both atoms' shortest: Au–Ta 37.3 per nm² at 2.79–2.84 Å", "structure": {"cell_A": [[5.279, 0.0, 0.0], [-2.64, 4.572, 0.0], [0.0, 0.0, 38.4]], "symbols": "N N Ta Ta Ta N Ta Ta Ta N N Ta Ta Ta N Ta Ta Ta N N Ta Ta Ta N Ta Ta Ta Au Au Au Au Au Au Au Au Au Au Au Au Au Au Au", "substrate_atoms": 27, "positions_from_the_learned_potential_A": [[2.64, 1.53, 7.03], [0.0, 3.05, 7.03], [1.8, 0.0, 7.97], [-0.9, 1.56, 7.98], [1.74, 3.02, 7.97], [0.0, 0.0, 9.21], [0.88, 4.57, 10.39], [3.52, 3.04, 10.39], [0.88, 1.53, 10.39], [2.64, 1.53, 11.63], [-0.0, 3.05, 11.63], [1.76, -0.0, 12.88], [-0.88, 1.52, 12.88], [1.76, 3.05, 12.88], [0.0, 0.0, 14.1], [0.88, 4.57, 15.31], [3.52, 3.05, 15.3], [0.88, 1.52, 15.31], [2.64, 1.53, 16.56], [-0.0, 3.05, 16.56], [-0.9, 4.57, 17.79], [4.4, 1.51, 17.79], [1.76, 3.06, 17.8], [-0.0, 0.01, 18.99], [3.49, 0.01, 20.21], [-1.75, 3.04, 20.21], [0.89, 1.55, 20.21], [1.77, 3.05, 31.37], [0.0, 0.01, 29.12], [3.52, 0.01, 26.9], [1.76, 3.06, 24.65], [0.0, 0.01, 22.37], [1.77, 0.01, 31.37], [2.64, 1.53, 29.12], [0.88, 1.53, 26.9], [1.76, 0.01, 24.65], [2.64, 1.54, 22.38], [-0.87, 1.53, 31.37], [0.0, 3.05, 29.12], [-1.76, 3.06, 26.9], [-0.88, 1.53, 24.65], [0.0, 3.06, 22.38]], "relaxed_positions_A": [[2.64, 1.53, 7.03], [0.0, 3.05, 7.03], [1.8, 0.0, 7.97], [-0.9, 1.56, 7.98], [1.74, 3.02, 7.97], [0.0, 0.0, 9.21], [0.88, 4.57, 10.39], [3.52, 3.04, 10.39], [0.88, 1.53, 10.39], [2.64, 1.53, 11.63], [-0.0, 3.05, 11.63], [1.76, 0.0, 12.88], [-0.88, 1.52, 12.88], [1.76, 3.05, 12.88], [0.0, 0.0, 14.1], [0.88, 4.57, 15.3], [3.52, 3.05, 15.3], [0.88, 1.52, 15.3], [2.64, 1.52, 16.55], [-0.0, 3.05, 16.55], [-0.88, 4.57, 17.79], [4.4, 1.52, 17.79], [1.76, 3.05, 17.78], [0.0, 0.0, 18.99], [3.49, -0.0, 20.19], [-1.75, 3.02, 20.19], [0.9, 1.56, 20.21], [1.76, 3.04, 31.33], [-0.01, -0.01, 29.08], [3.51, -0.01, 26.85], [1.75, 3.04, 24.63], [0.0, 0.01, 22.39], [1.76, -0.01, 31.33], [2.63, 1.51, 29.08], [0.87, 1.52, 26.85], [1.76, -0.01, 24.63], [2.64, 1.53, 22.38], [-0.88, 1.51, 31.33], [-0.01, 3.04, 29.08], [-1.77, 3.04, 26.85], [-0.89, 1.52, 24.63], [-0.0, 3.06, 22.38]], "largest_force_eV_per_A": 0.022}, "run_times": ["structure search with the learned potential PET-MAD and D3 (42 atoms): 97 s on 16 vCPUs (AMD EPYC).", "r²SCAN+rVV10 relaxation of a slab in our DFT code, 3 runs (15 to 42 atoms): 49 to 262 s each on 16 vCPUs (AMD EPYC).", "r²SCAN+rVV10 single point of a slab in our DFT code, 3 runs (15 to 42 atoms): 31 to 98 s each on 16 vCPUs (AMD EPYC, Intel Xeon)."]}